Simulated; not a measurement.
{"material": "amorphous SiO₂/largely crystalline HfO₂ with an oxide layer of 50% Al and 50% In", "family": "dipole layers between amorphous silica and largely crystalline hafnia", "design": {"dopant": "Al", "codopant": "In", "share": 50}, "added_cations_1e14_per_cm2": {"Al": 3.63, "In": 3.63}, "method": "Learned potentials made this structure. NEP89 quenched the two films, and PET-MAD relaxed them, and then, with every mass set to 25 u, melted the middle of the stack at 5000 K, held it at 3200 K for 4.5 ps, cooled it to 1400 K in 9 ps and then to 100 K, and relaxed it. r²SCAN at 500 eV (PAW, Γ point, dipole correction) then relaxed it for up to 12 steps, towards 0.12 eV/Å. Atoms tagged 0 stayed where the potentials put them, and those tagged 2 moved as one body. The undoped stacks' and crystalline oxides' values were calculated beforehand in the DFT code, with the same PAW files. A threshold shift is the vacuum step of a blank, which is the same stack with a layer of HfO₂, less this stack's.", "check_against_measurements": "This method missed its check: for six elements, differences between mean shifts were 0.32 V off, where 0.25 was allowed and predicting no change gives 0.44. That supports a large change's direction, and not its size. The other quantities are unchecked. Measured with Al alone, in other stacks: +40 mV for each 10¹⁴/cm² (Suarez-Segovia et al., IEEE Electron Device Letters), and +0.12 V for 0.56 nm of its oxide (Zheng et al., IEEE Transactions on Electron Devices, 2022). No measured shift was compared for In.", "limits": "There is no silicon channel, gate metal or fixed charge, and the layer was put at the interface by hand. The potentials have no explicit long-range electrostatics. PET-MAD's energies favour large dipoles more than r²SCAN's do, so it probably exaggerates differences between layers. The slab's free faces can set its gap. The melt's height is fixed by an assumed volume for each oxide, which the added thickness mostly repeats.", "note": "This is one small glass. Its step scatters from glass to glass by 0.6 to 1.2 V, depending on the layer, so only the mean of many is a prediction. A state's shares are as the DFT code divides it among the atoms, and another division would give other shares.", "zero_of_the_shifts": "The blank only adds HfO₂ to HfO₂, which should shift nothing, yet its vacuum step lies 0.26 ± 0.05 V from that of the stack with no layer, for an unknown cause. So the zero of these shifts is unsure by about that much, and those from the blank were mostly more negative than the measured ones.", "threshold_shift_of_all_cells_V": {"mean": 0.037, "standard_error": 0.075, "cells": 128, "mean_from_the_stack_with_no_layer": 0.302}, "r2SCAN": {"vacuum_step_hafnia_less_silica_eV": -1.928, "slab_gap_eV": 3.12, "highest_filled_state_shares": {"Si": 0.02, "O": 0.96, "Hf": 0.01, "In": 0.0, "Al": 0.01}, "lowest_empty_state_shares": {"Si": 0.02, "O": 0.49, "Hf": 0.03, "In": 0.44, "Al": 0.01}, "threshold_shift_V": 0.076, "largest_force_left_eV_per_angstrom": 0.088, "dopants": {"Al": {"effective_coordination_number": 3.93, "oxygen_bond_angstrom": 1.773, "share_of_its_oxygens_on_Si": 0.56, "share_of_its_oxygens_on_Hf": 0.44}, "In": {"effective_coordination_number": 4.91, "oxygen_bond_angstrom": 2.141, "share_of_its_oxygens_on_Si": 0.24, "share_of_its_oxygens_on_Hf": 0.76}}, "Si_O_Si_bridges": 41, "oxygens_on_one_Si": 14, "O_O_bonds": 0}, "structure_from_the_learned_potentials": {"cell_angstrom": [10.5, 10.5, 29.0], "elements": "Si Si Si O O O O O Si O O O O O O O O O Si O Si O O O Si O O O O O Si O Si O O Si Si O Si Si Si O O O Si O O O Si O O Si O Si Si O O O O O O O O Si O O O Si Si O Si Si Hf O O Hf Hf O Hf O O O O O O Hf O Hf O Hf Hf O O Hf Hf O O O O Hf O O Hf O O O O Hf Hf Hf O Hf O O O O O Hf O O O O O Hf O Hf Hf O Hf O O O Hf O Hf O O O O O Hf O O O In O In O O O Al O O O Al O Al Al O In O In O O", "tags": "10100011001001011011010010101011010110001111011001101101000110010101100012212221222112122222121212221112112111221111212111212122111122222121112111111111111111111111", "positions_angstrom": [[5.962, 9.383, 10.9], [5.356, 6.507, 6.004], [5.507, 1.613, 9.336], [4.18, 5.397, 5.842], [1.628, 4.806, 5.771], [1.114, 8.47, 7.938], [4.82, 2.472, 10.44], [2.705, 3.468, 11.924], [8.049, 5.33, 6.215], [6.78, 2.412, 8.668], [2.568, 1.766, 15.785], [6.089, 2.103, 6.151], [2.906, 4.525, 8.067], [0.83, 1.709, 12.913], [0.042, 10.028, 6.139], [8.096, 3.668, 11.802], [4.226, 6.645, 14.189], [6.75, 5.894, 5.41], [3.122, 5.535, 9.321], [7.441, 9.488, 11.637], [1.043, 8.726, 6.345], [5.6, 8.132, 9.887], [2.514, 9.02, 5.786], [9.442, 9.755, 8.472], [0.374, 1.122, 9.694], [4.476, 9.098, 7.69], [5.004, 9.254, 12.225], [7.927, 3.803, 6.724], [10.18, 0.692, 15.302], [8.487, 1.21, 6.92], [9.347, 3.645, 10.796], [1.681, 1.782, 10.353], [0.017, 8.71, 9.095], [0.136, 4.132, 11.695], [3.513, 2.834, 6.13], [2.115, 1.878, 11.902], [7.848, 10.438, 12.929], [0.571, 7.324, 5.685], [4.574, 1.642, 6.503], [4.758, 7.742, 8.524], [7.148, 3.12, 13.017], [9.642, 2.108, 10.248], [5.896, 0.189, 9.983], [7.296, 1.471, 12.891], [0.358, 5.767, 6.124], [3.268, 0.876, 12.26], [0.56, 9.972, 10.118], [5.62, 6.753, 7.586], [9.351, 6.058, 8.65], [1.749, 5.454, 10.2], [9.077, 4.793, 9.654], [4.083, 9.208, 6.109], [4.284, 5.18, 10.384], [1.607, 4.747, 11.636], [9.804, 0.37, 7.343], [9.753, 7.37, 9.549], [4.896, 7.964, 5.384], [0.142, 5.61, 7.745], [4.504, 1.344, 8.108], [1.656, 10.081, 14.126], [5.645, 3.706, 12.775], [0.369, 1.413, 8.047], [4.37, 0.25, 5.685], [2.636, 6.967, 13.632], [9.456, 5.36, 5.389], [2.056, 5.685, 12.833], [3.315, 7.041, 8.69], [0.299, 0.437, 13.795], [10.063, 10.224, 16.605], [8.207, 6.273, 7.536], [3.06, 4.377, 6.443], [7.349, 2.369, 7.132], [6.417, 7.334, 17.845], [9.894, 5.227, 23.559], [6.397, 8.034, 23.615], [8.245, 10.489, 19.464], [1.147, 9.185, 23.184], [9.896, 10.477, 23.561], [8.145, 3.935, 23.188], [2.87, 3.948, 19.237], [1.146, 7.715, 21.793], [1.144, 5.191, 21.601], [2.894, 5.228, 23.555], [4.587, 6.177, 17.873], [8.051, 3.679, 17.394], [2.896, 1.352, 22.085], [4.798, 3.546, 17.346], [8.148, 9.184, 23.188], [6.393, 2.785, 23.616], [6.395, 1.348, 22.09], [1.145, 3.935, 23.183], [8.143, 2.464, 21.802], [6.4, 3.716, 19.389], [2.896, 6.601, 22.085], [9.646, 7.772, 18.359], [4.654, 10.441, 21.603], [6.712, 1.308, 17.245], [2.897, 8.038, 23.61], [4.651, 5.192, 21.604], [4.646, 3.935, 23.186], [1.052, 10.038, 17.288], [2.885, 6.335, 19.955], [1.178, 0.211, 19.442], [8.146, 7.714, 21.799], [9.844, 3.961, 19.627], [7.735, 8.73, 18.658], [8.145, 5.188, 21.605], [3.172, 7.728, 18.376], [2.698, 10.278, 16.008], [2.676, 2.994, 17.261], [4.648, 7.716, 21.797], [9.893, 1.349, 22.088], [10.089, 9.278, 19.533], [0.857, 4.166, 17.526], [4.268, 9.992, 14.626], [6.373, 6.267, 19.881], [8.145, 10.439, 21.606], [8.096, 4.977, 19.513], [6.395, 5.225, 23.562], [9.816, 1.245, 20.0], [3.126, 8.376, 16.587], [1.058, 6.738, 17.943], [1.144, 10.44, 21.601], [0.928, 5.733, 16.106], [9.899, 8.037, 23.611], [4.507, 10.451, 19.424], [4.649, 9.185, 23.186], [1.143, 2.464, 21.794], [1.103, 5.105, 19.449], [5.025, 8.558, 18.842], [6.386, 0.771, 19.902], [9.907, 6.425, 19.974], [6.397, 6.599, 22.089], [4.646, 2.466, 21.796], [9.895, 6.6, 22.087], [6.396, 10.475, 23.564], [2.897, 10.478, 23.554], [1.611, 7.072, 14.86], [2.894, 2.787, 23.609], [2.637, 9.267, 19.468], [4.638, 4.878, 19.479], [2.985, 1.165, 20.026], [9.896, 2.787, 23.613], [1.283, 1.847, 18.267], [5.905, 10.499, 16.038], [6.049, 8.411, 16.204], [5.562, 8.296, 14.127], [8.241, 6.31, 18.006], [9.157, 0.625, 17.629], [9.539, 8.707, 16.537], [8.027, 4.669, 15.799], [2.751, 8.228, 12.696], [2.709, 4.659, 15.942], [6.609, 5.745, 16.101], [4.56, 3.804, 11.424], [7.595, 3.595, 14.494], [6.416, 2.901, 17.766], [3.358, 9.837, 13.002], [9.484, 10.351, 13.02], [4.657, 5.261, 15.814], [4.114, 0.388, 17.467], [9.869, 2.608, 18.037], [9.624, 5.327, 15.606], [7.108, 9.772, 14.245]]}, "structure_after_r2SCAN": {"cell_angstrom": [10.5, 10.5, 29.0], "elements": "Si Si Si O O O O O Si O O O O O O O O O Si O Si O O O Si O O O O O Si O Si O O Si Si O Si Si Si O O O Si O O O Si O O Si O Si Si O O O O O O O O Si O O O Si Si O Si Si Hf O O Hf Hf O Hf O O O O O O Hf O Hf O Hf Hf O O Hf Hf O O O O Hf O O Hf O O O O Hf Hf Hf O Hf O O O O O Hf O O O O O Hf O Hf Hf O Hf O O O Hf O Hf O O O O O Hf O O O In O In O O O Al O O O Al O Al Al O In O In O O", "tags": "10100011001001011011010010101011010110001111011001101101000110010101100012212221222112122222121212221112112111221111212111212122111122222121112111111111111111111111", "positions_angstrom": [[5.97, 9.362, 10.845], [5.356, 6.507, 6.004], [5.513, 1.608, 9.326], [4.18, 5.397, 5.842], [1.628, 4.806, 5.771], [1.114, 8.47, 7.938], [4.848, 2.472, 10.442], [2.701, 3.464, 11.875], [8.049, 5.33, 6.215], [6.78, 2.412, 8.668], [2.47, 1.757, 15.601], [6.089, 2.103, 6.151], [2.906, 4.525, 8.067], [0.835, 1.712, 12.804], [0.042, 10.028, 6.139], [8.059, 3.659, 11.752], [4.112, 6.697, 14.071], [6.75, 5.894, 5.41], [3.112, 5.54, 9.308], [7.442, 9.444, 11.573], [1.043, 8.726, 6.345], [5.619, 8.103, 9.864], [2.514, 9.02, 5.786], [9.442, 9.755, 8.472], [0.372, 1.117, 9.68], [4.476, 9.098, 7.69], [4.994, 9.225, 12.152], [7.927, 3.803, 6.724], [10.139, 0.701, 15.129], [8.487, 1.21, 6.92], [9.327, 3.63, 10.764], [1.697, 1.805, 10.273], [0.017, 8.71, 9.095], [0.111, 4.115, 11.669], [3.513, 2.834, 6.13], [2.133, 1.875, 11.817], [7.833, 10.43, 12.833], [0.571, 7.324, 5.685], [4.574, 1.642, 6.503], [4.758, 7.742, 8.524], [7.11, 3.086, 12.948], [9.636, 2.091, 10.244], [5.896, 0.176, 9.951], [7.238, 1.446, 12.774], [0.358, 5.767, 6.124], [3.275, 0.862, 12.16], [0.568, 9.973, 10.115], [5.62, 6.753, 7.586], [9.351, 6.058, 8.65], [1.726, 5.442, 10.163], [9.063, 4.787, 9.638], [4.083, 9.208, 6.109], [4.27, 5.19, 10.374], [1.58, 4.723, 11.585], [9.804, 0.37, 7.343], [9.758, 7.368, 9.551], [4.896, 7.964, 5.384], [0.142, 5.61, 7.745], [4.504, 1.344, 8.108], [1.617, 10.055, 13.968], [5.612, 3.714, 12.76], [0.369, 1.413, 8.047], [4.37, 0.25, 5.685], [2.545, 7.013, 13.488], [9.456, 5.36, 5.389], [2.019, 5.662, 12.776], [3.315, 7.041, 8.69], [0.28, 0.432, 13.643], [9.985, 10.212, 16.408], [8.207, 6.273, 7.536], [3.06, 4.377, 6.443], [7.349, 2.369, 7.132], [6.227, 7.351, 17.692], [9.692, 5.227, 23.35], [6.196, 8.034, 23.406], [8.035, 10.544, 19.215], [0.946, 9.185, 22.975], [9.694, 10.477, 23.352], [7.943, 3.934, 22.979], [2.691, 3.969, 19.002], [0.944, 7.715, 21.584], [0.943, 5.19, 21.392], [2.693, 5.227, 23.346], [4.412, 6.167, 17.679], [7.866, 3.72, 17.237], [2.694, 1.351, 21.876], [4.641, 3.508, 17.092], [7.946, 9.184, 22.979], [6.191, 2.784, 23.407], [6.193, 1.348, 21.881], [0.944, 3.935, 22.974], [7.942, 2.463, 21.593], [6.198, 3.73, 19.194], [2.695, 6.601, 21.876], [9.459, 7.796, 18.185], [4.452, 10.44, 21.394], [6.646, 1.274, 17.216], [2.695, 8.037, 23.402], [4.45, 5.191, 21.394], [4.444, 3.934, 22.976], [0.966, 10.04, 17.104], [2.692, 6.33, 19.76], [0.992, 0.235, 19.22], [7.945, 7.714, 21.59], [9.66, 3.974, 19.41], [7.558, 8.76, 18.462], [7.943, 5.188, 21.396], [2.985, 7.731, 18.2], [2.638, 10.265, 15.843], [2.492, 3.03, 17.034], [4.447, 7.715, 21.588], [9.692, 1.348, 21.879], [9.89, 9.314, 19.331], [0.659, 4.194, 17.295], [4.22, 9.973, 14.49], [6.182, 6.267, 19.691], [7.943, 10.438, 21.396], [7.916, 4.981, 19.309], [6.194, 5.225, 23.353], [9.613, 1.278, 19.779], [3.004, 8.353, 16.407], [0.889, 6.758, 17.75], [0.942, 10.44, 21.392], [0.763, 5.805, 15.892], [9.697, 8.036, 23.402], [4.324, 10.446, 19.239], [4.448, 9.185, 22.977], [0.942, 2.464, 21.585], [0.913, 5.112, 19.233], [4.834, 8.543, 18.705], [6.18, 0.794, 19.738], [9.72, 6.433, 19.767], [6.196, 6.598, 21.88], [4.445, 2.465, 21.587], [9.693, 6.6, 21.878], [6.195, 10.475, 23.355], [2.696, 10.477, 23.345], [1.455, 7.149, 14.659], [2.692, 2.787, 23.4], [2.452, 9.287, 19.265], [4.45, 4.885, 19.297], [2.798, 1.179, 19.806], [9.694, 2.786, 23.404], [1.106, 1.876, 18.042], [5.87, 10.538, 15.874], [5.953, 8.454, 16.078], [5.542, 8.271, 14.022], [8.048, 6.33, 17.821], [9.061, 0.611, 17.407], [9.461, 8.694, 16.348], [7.878, 4.718, 15.65], [2.679, 8.23, 12.495], [2.529, 4.696, 15.744], [6.445, 5.768, 15.872], [4.543, 3.811, 11.393], [7.572, 3.511, 14.432], [6.246, 2.901, 17.589], [3.336, 9.808, 12.865], [9.467, 10.363, 12.863], [4.502, 5.245, 15.612], [4.061, 0.362, 17.265], [9.691, 2.625, 17.803], [9.443, 5.434, 15.438], [7.099, 9.784, 14.16]]}, "run_times": ["melt and quench of 2 cells with the learned potential PET-MAD, 64 runs (164 atoms): 1,983 to 5,738 s each on 4 vCPUs (AMD EPYC, Intel Xeon).", "r²SCAN relaxation, 128 runs (164 atoms): 97 to 1,461 s each on 16 vCPUs (AMD EPYC, Intel Xeon).", "HSE06 single point, 4 runs (164 atoms): 412 to 609 s each on 16 vCPUs (AMD EPYC)."]}